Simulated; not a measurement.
{"material": "amorphous Ga₀.₅Ta₀.₅O₁.₄₅N₀.₃₆ on GaN", "family": "amorphous insulators on GaN and silicon carbide", "design": {"channel": "GaN", "host": "Ga", "guest": "Ta", "share": 0.5, "nitrogen": 0.2}, "what": "one periodic stack of amorphous Ga₀.₅Ta₀.₅O₁.₄₅N₀.₃₆ and GaN(0001), with two interfaces", "formula": "Ga140Ta20H18N136O65", "method": "Quenched from the melt with the learned potential PET-MAD, and partly relaxed in r²SCAN with the channel's inner planes held. The barriers use this stack's line-up, HSE06 edges for the channel, and dielectric-dependent PBE0 edges for the vibrating glass. The channel is two mirrored halves, whose backs are capped with hydrogen and face each other across a gap.", "check_against_measurements": {"summary": "Barriers for holes were compared with 18 photoemission values from three groups, mostly of simple oxides on GaN. A change of insulator within one group's values was 0.63 eV off, against 1.03 eV for predicting no change, but among the metal oxides alone it was hardly better than predicting no change. Barriers for electrons failed the same check (1.6 eV off, no better than no change), and oxynitrides, the interface's own dipole and the other properties are unchecked.", "properties": {"barrier for holes": {"bar": "missed, with an error in a change of 0.63 eV, where 0.5 was allowed and predicting no change gives 1.03", "least_change_taken_as_resolved": "0.65 eV"}}, "failed": {"barrier for electrons": "an error in a change of 1.63 eV, against a bar of 0.50 and 1.60 for predicting no change"}}, "known_limit": "Against 12 measured cases on GaN and SiC, ten of this method's conduction edges were within about 0.8 eV, as often high as low. MgO's was about 3 eV too low, and that of an oxide of Al and Ti 1.5 eV too high. So a change in the barrier for electrons between insulators was no better than predicting none.", "caveats": ["By our own rule, a cell is partly crystallised if its cations' strongest Bragg peak is over half a perfect crystal's. Glassy ones have 0.15 to 0.4 of it, and some lie between.", "The hybrid's gaps of these glasses can miss those of real films by about 2 eV either way. Silica's is 9.9 eV against a measured 8.9 (Afanas'ev and Stesmans, 2000), and MgO's barriers on GaN are 2.3 eV for holes and 0.1 for electrons, against a measured 1.2 and 2.8 (Supardan and colleagues, 2019)."], "against_photoemission": "This very pair wasn't compared. In the check's Ga₂O₃ on GaN, the insulator's conduction edge over the channel's valence edge is 0.38 eV below one group's measured value, and the barrier for holes is within 0.1 eV of one group's measured value. In the check's Ta₂O₅ on GaN, the insulator's conduction edge over the channel's valence edge is 0.78 eV above one group's measured value, and the barrier for holes is 0.44 eV above one group's measured value. Nitrogen moves the valence edge, and this design may miss by another amount.", "quench_ps": 13.8, "partly_crystallised": false, "strongest_bragg_peak_of_the_cations": 0.228, "barriers_ev": {"electrons": 1.666, "holes": -0.14}, "r2scan_gap_at_one_k_point_ev": 1.348, "largest_force_left_ev_angstrom": 0.018, "structure_from_learned_potential": {"lattice_angstrom": [[9.567, 5.524, 0.0], [-9.567, 5.524, 0.0], [0.0, 0.0, 48.094]], "sites_fractional": [["Ga", 0.9962, 0.4988, 0.5833], ["Ga", 0.1637, 0.8346, 0.5814], ["Ga", 0.9995, 0.0024, 0.5836], ["Ga", 0.1662, 0.3379, 0.5811], ["Ga", 0.3308, 0.6689, 0.5821], ["Ga", 0.3399, 0.1741, 0.5838], ["Ga", 0.4995, 0.5031, 0.5829], ["Ga", 0.6631, 0.8342, 0.5834], ["Ga", 0.501, 0.0042, 0.5827], ["Ga", 0.6681, 0.3344, 0.5847], ["Ga", 0.8273, 0.6682, 0.5842], ["Ga", 0.8326, 0.1664, 0.585], ["N", 0.1624, 0.667, 0.5698], ["N", 0.333, 0.0041, 0.5702], ["N", 0.1694, 0.1697, 0.5705], ["N", 0.3338, 0.5033, 0.5694], ["N", 0.4982, 0.8363, 0.5698], ["N", 0.5028, 0.3377, 0.57], ["N", 0.6634, 0.6695, 0.5695], ["N", 0.8319, 0.9993, 0.571], ["N", 0.6668, 0.1677, 0.5699], ["N", 0.8332, 0.5046, 0.5706], ["N", 0.9961, 0.8345, 0.5706], ["N", 0.9982, 0.3335, 0.5694], ["Ga", 0.1656, 0.666, 0.5291], ["Ga", 0.334, 0.0011, 0.5293], ["Ga", 0.1675, 0.1669, 0.5295], ["Ga", 0.3341, 0.5006, 0.5289], ["Ga", 0.5002, 0.834, 0.5293], ["Ga", 0.5009, 0.3339, 0.5295], ["Ga", 0.6664, 0.6671, 0.5293], ["Ga", 0.8329, 0.0002, 0.5299], ["Ga", 0.6671, 0.1671, 0.5296], ["Ga", 0.8331, 0.5006, 0.5299], ["Ga", 0.9986, 0.8331, 0.5295], ["Ga", 0.9991, 0.333, 0.5292], ["N", 0.0, 0.5, 0.5161], ["N", 0.1667, 0.8333, 0.5161], ["N", 0.0, 0.0, 0.5161], ["N", 0.1667, 0.3333, 0.5161], ["N", 0.3333, 0.6667, 0.5161], ["N", 0.3333, 0.1667, 0.5161], ["N", 0.5, 0.5, 0.5161], ["N", 0.6667, 0.8333, 0.5161], ["N", 0.5, 0.0, 0.5161], ["N", 0.6667, 0.3333, 0.5161], ["N", 0.8333, 0.6667, 0.5161], ["N", 0.8333, 0.1667, 0.5161], ["Ga", 0.0, 0.5, 0.4754], ["Ga", 0.1667, 0.8333, 0.4754], ["Ga", 0.0, 0.0, 0.4754], ["Ga", 0.1667, 0.3333, 0.4754], ["Ga", 0.3333, 0.6667, 0.4754], ["Ga", 0.3333, 0.1667, 0.4754], ["Ga", 0.5, 0.5, 0.4754], ["Ga", 0.6667, 0.8333, 0.4754], ["Ga", 0.5, 0.0, 0.4754], ["Ga", 0.6667, 0.3333, 0.4754], ["Ga", 0.8333, 0.6667, 0.4754], ["Ga", 0.8333, 0.1667, 0.4754], ["N", 0.1667, 0.6667, 0.4621], ["N", 0.3333, 1.0, 0.4621], ["N", 0.1667, 0.1667, 0.4621], ["N", 0.3333, 0.5, 0.4621], ["N", 0.5, 0.8333, 0.4621], ["N", 0.5, 0.3333, 0.4621], ["N", 0.6667, 0.6667, 0.4621], ["N", 0.8333, 1.0, 0.4621], ["N", 0.6667, 0.1667, 0.4621], ["N", 0.8333, 0.5, 0.4621], ["N", 0.0, 0.8333, 0.4621], ["N", 1.0, 0.3333, 0.4621], ["Ga", 0.1667, 0.6667, 0.4214], ["Ga", 0.3333, 1.0, 0.4214], ["Ga", 0.1667, 0.1667, 0.4214], ["Ga", 0.3333, 0.5, 0.4214], ["Ga", 0.5, 0.8333, 0.4214], ["Ga", 0.5, 0.3333, 0.4214], ["Ga", 0.6667, 0.6667, 0.4214], ["Ga", 0.8333, 1.0, 0.4214], ["Ga", 0.6667, 0.1667, 0.4214], ["Ga", 0.8333, 0.5, 0.4214], ["Ga", 0.0, 0.8333, 0.4214], ["Ga", 1.0, 0.3333, 0.4214], ["N", 0.0, 0.5, 0.4081], ["N", 0.1667, 0.8333, 0.4081], ["N", 0.0, 0.0, 0.4081], ["N", 0.1667, 0.3333, 0.4081], ["N", 0.3333, 0.6667, 0.4081], ["N", 0.3333, 0.1667, 0.4081], ["N", 0.5, 0.5, 0.4081], ["N", 0.6667, 0.8333, 0.4081], ["N", 0.5, 0.0, 0.4081], ["N", 0.6667, 0.3333, 0.4081], ["N", 0.8333, 0.6667, 0.4081], ["N", 0.8333, 0.1667, 0.4081], ["Ga", 0.0, 0.5, 0.3674], ["Ga", 0.1667, 0.8333, 0.3674], ["Ga", 0.0, 0.0, 0.3674], ["Ga", 0.1667, 0.3333, 0.3674], ["Ga", 0.3333, 0.6667, 0.3674], ["Ga", 0.3333, 0.1667, 0.3674], ["Ga", 0.5, 0.5, 0.3674], ["Ga", 0.6667, 0.8333, 0.3674], ["Ga", 0.5, 0.0, 0.3674], ["Ga", 0.6667, 0.3333, 0.3674], ["Ga", 0.8333, 0.6667, 0.3674], ["Ga", 0.8333, 0.1667, 0.3674], ["N", 0.1667, 0.6667, 0.3541], ["N", 0.3333, 1.0, 0.3541], ["N", 0.1667, 0.1667, 0.3541], ["N", 0.3333, 0.5, 0.3541], ["N", 0.5, 0.8333, 0.3541], ["N", 0.5, 0.3333, 0.3541], ["N", 0.6667, 0.6667, 0.3541], ["N", 0.8333, 1.0, 0.3541], ["N", 0.6667, 0.1667, 0.3541], ["N", 0.8333, 0.5, 0.3541], ["N", 0.0, 0.8333, 0.3541], ["N", 1.0, 0.3333, 0.3541], ["H", 0.3333, 1.0, 0.3329], ["H", 0.1667, 0.1667, 0.3329], ["H", 0.3333, 0.5, 0.3329], ["H", 0.5, 0.8333, 0.3329], ["H", 0.6667, 0.6667, 0.3329], ["H", 0.6667, 0.1667, 0.3329], ["H", 0.8333, 0.5, 0.3329], ["H", 0.0, 0.8333, 0.3329], ["H", 1.0, 0.3333, 0.3329], ["Ga", 0.0018, 0.5062, 0.0005], ["Ga", 0.1713, 0.8378, 0.0013], ["Ga", 0.0096, 0.0072, 0.9996], ["Ga", 0.172, 0.3386, 0.0015], ["Ga", 0.3356, 0.6728, 0.0039], ["Ga", 0.3426, 0.1758, 0.9994], ["Ga", 0.504, 0.5061, 0.0024], ["Ga", 0.6697, 0.8343, 0.0045], ["Ga", 0.5058, 0.0016, 0.9994], ["Ga", 0.6749, 0.3425, 0.9988], ["Ga", 0.8386, 0.6743, 0.9983], ["Ga", 0.8353, 0.1673, 0.999], ["N", 0.1671, 0.6704, 0.0147], ["N", 0.3412, 0.0071, 0.0123], ["N", 0.1742, 0.1723, 0.0136], ["N", 0.3369, 0.5053, 0.0146], ["N", 0.5035, 0.8387, 0.0153], ["N", 0.506, 0.339, 0.0136], ["N", 0.672, 0.6684, 0.0146], ["N", 0.841, 0.0048, 0.0132], ["N", 0.6703, 0.1707, 0.012], ["N", 0.8372, 0.5082, 0.0139], ["N", 0.0051, 0.8394, 0.0131], ["N", 0.0009, 0.3353, 0.012], ["Ga", 0.1656, 0.6668, 0.0548], ["Ga", 0.3348, 0.0014, 0.0536], ["Ga", 0.1679, 0.1669, 0.054], ["Ga", 0.3339, 0.5003, 0.0549], ["Ga", 0.5002, 0.8346, 0.0552], ["Ga", 0.501, 0.3336, 0.054], ["Ga", 0.6681, 0.6661, 0.0548], ["Ga", 0.8357, 0.0018, 0.0541], ["Ga", 0.6671, 0.1675, 0.0533], ["Ga", 0.8333, 0.5013, 0.0538], ["Ga", 0.9999, 0.8336, 0.0538], ["Ga", 0.9997, 0.3336, 0.0536], ["N", 0.0, 0.5, 0.0673], ["N", 0.1667, 0.8333, 0.0673], ["N", 0.0, 0.0, 0.0673], ["N", 0.1667, 0.3333, 0.0673], ["N", 0.3333, 0.6667, 0.0673], ["N", 0.3333, 0.1667, 0.0673], ["N", 0.5, 0.5, 0.0673], ["N", 0.6667, 0.8333, 0.0673], ["N", 0.5, 0.0, 0.0673], ["N", 0.6667, 0.3333, 0.0673], ["N", 0.8333, 0.6667, 0.0673], ["N", 0.8333, 0.1667, 0.0673], ["Ga", 0.0, 0.5, 0.108], ["Ga", 0.1667, 0.8333, 0.108], ["Ga", 0.0, 0.0, 0.108], ["Ga", 0.1667, 0.3333, 0.108], ["Ga", 0.3333, 0.6667, 0.108], ["Ga", 0.3333, 0.1667, 0.108], ["Ga", 0.5, 0.5, 0.108], ["Ga", 0.6667, 0.8333, 0.108], ["Ga", 0.5, 0.0, 0.108], ["Ga", 0.6667, 0.3333, 0.108], ["Ga", 0.8333, 0.6667, 0.108], ["Ga", 0.8333, 0.1667, 0.108], ["N", 0.1667, 0.6667, 0.1213], ["N", 0.3333, 1.0, 0.1213], ["N", 0.1667, 0.1667, 0.1213], ["N", 0.3333, 0.5, 0.1213], ["N", 0.5, 0.8333, 0.1213], ["N", 0.5, 0.3333, 0.1213], ["N", 0.6667, 0.6667, 0.1213], ["N", 0.8333, 1.0, 0.1213], ["N", 0.6667, 0.1667, 0.1213], ["N", 0.8333, 0.5, 0.1213], ["N", 0.0, 0.8333, 0.1213], ["N", 1.0, 0.3333, 0.1213], ["Ga", 0.1667, 0.6667, 0.162], ["Ga", 0.3333, 1.0, 0.162], ["Ga", 0.1667, 0.1667, 0.162], ["Ga", 0.3333, 0.5, 0.162], ["Ga", 0.5, 0.8333, 0.162], ["Ga", 0.5, 0.3333, 0.162], ["Ga", 0.6667, 0.6667, 0.162], ["Ga", 0.8333, 1.0, 0.162], ["Ga", 0.6667, 0.1667, 0.162], ["Ga", 0.8333, 0.5, 0.162], ["Ga", 0.0, 0.8333, 0.162], ["Ga", 1.0, 0.3333, 0.162], ["N", 0.0, 0.5, 0.1753], ["N", 0.1667, 0.8333, 0.1753], ["N", 0.0, 0.0, 0.1753], ["N", 0.1667, 0.3333, 0.1753], ["N", 0.3333, 0.6667, 0.1753], ["N", 0.3333, 0.1667, 0.1753], ["N", 0.5, 0.5, 0.1753], ["N", 0.6667, 0.8333, 0.1753], ["N", 0.5, 0.0, 0.1753], ["N", 0.6667, 0.3333, 0.1753], ["N", 0.8333, 0.6667, 0.1753], ["N", 0.8333, 0.1667, 0.1753], ["Ga", 0.0, 0.5, 0.216], ["Ga", 0.1667, 0.8333, 0.216], ["Ga", 0.0, 0.0, 0.216], ["Ga", 0.1667, 0.3333, 0.216], ["Ga", 0.3333, 0.6667, 0.216], ["Ga", 0.3333, 0.1667, 0.216], ["Ga", 0.5, 0.5, 0.216], ["Ga", 0.6667, 0.8333, 0.216], ["Ga", 0.5, 0.0, 0.216], ["Ga", 0.6667, 0.3333, 0.216], ["Ga", 0.8333, 0.6667, 0.216], ["Ga", 0.8333, 0.1667, 0.216], ["N", 0.1667, 0.6667, 0.2293], ["N", 0.3333, 1.0, 0.2293], ["N", 0.1667, 0.1667, 0.2293], ["N", 0.3333, 0.5, 0.2293], ["N", 0.5, 0.8333, 0.2293], ["N", 0.5, 0.3333, 0.2293], ["N", 0.6667, 0.6667, 0.2293], ["N", 0.8333, 1.0, 0.2293], ["N", 0.6667, 0.1667, 0.2293], ["N", 0.8333, 0.5, 0.2293], ["N", 0.0, 0.8333, 0.2293], ["N", 1.0, 0.3333, 0.2293], ["H", 0.3333, 1.0, 0.2505], ["H", 0.1667, 0.1667, 0.2505], ["H", 0.3333, 0.5, 0.2505], ["H", 0.5, 0.8333, 0.2505], ["H", 0.6667, 0.6667, 0.2505], ["H", 0.6667, 0.1667, 0.2505], ["H", 0.8333, 0.5, 0.2505], ["H", 0.0, 0.8333, 0.2505], ["H", 1.0, 0.3333, 0.2505], ["O", 0.2875, 0.5107, 0.7666], ["O", 0.5232, 0.2065, 0.8295], ["O", 0.9756, 0.0211, 0.7044], ["Ta", 0.6572, 0.7743, 0.7807], ["Ga", 0.3416, 0.178, 0.8189], ["Ta", 0.2695, 0.1182, 0.888], ["O", 0.5146, 0.8052, 0.7703], ["O", 0.2251, 0.1715, 0.7188], ["Ta", 0.6622, 0.2171, 0.764], ["N", 0.6746, 0.3338, 0.6234], ["N", 0.7281, 0.3833, 0.7882], ["O", 0.2455, 0.1614, 0.8508], ["Ga", 0.8199, 0.3135, 0.6367], ["Ga", 0.9588, 0.4221, 0.8768], ["N", 0.2573, 0.2639, 0.9083], ["O", 0.6488, 0.6058, 0.7694], ["O", 0.843, 0.317, 0.6749], ["Ta", 0.4555, 0.796, 0.6436], ["O", 0.2221, 0.5094, 0.9175], ["N", 0.6852, 0.3742, 0.9605], ["O", 0.9992, 0.6948, 0.9192], ["O", 0.6188, 0.0183, 0.9072], ["O", 0.1694, 0.8564, 0.6202], ["N", 0.7938, 0.6055, 0.8213], ["Ga", 0.3597, 0.6619, 0.8972], ["O", 0.028, 0.0401, 0.6219], ["O", 0.7843, 0.8699, 0.7508], ["Ga", 0.0378, 0.86, 0.9425], ["Ga", 0.1945, 0.1947, 0.9443], ["Ga", 0.5379, 0.3602, 0.6374], ["O", 0.6251, 0.8129, 0.6225], ["O", 0.2303, 0.7584, 0.7779], ["N", 0.4834, 0.1535, 0.7492], ["Ta", 0.6789, 0.696, 0.9372], ["N", 0.8445, 0.7103, 0.9587], ["O", 0.974, 0.8021, 0.8664], ["Ga", 0.5293, 0.371, 0.9464], ["Ta", 0.8857, 0.3604, 0.7114], ["Ga", 0.0954, 0.2204, 0.7069], ["N", 0.329, 0.8128, 0.9066], ["O", 0.7023, 0.7421, 0.8605], ["O", 0.0557, 0.028, 0.9613], ["Ta", 0.4584, 0.9835, 0.8846], ["Ta", 0.5322, 0.5868, 0.8493], ["Ga", 0.1608, 0.502, 0.6369], ["N", 0.1091, 0.8208, 0.7079], ["O", 0.9595, 0.706, 0.7652], ["O", 0.1962, 0.0144, 0.7597], ["O", 0.5007, 0.5202, 0.9624], ["O", 0.4978, 0.6817, 0.9243], ["N", 0.5075, 0.6209, 0.812], ["O", 0.18, 0.3485, 0.6209], ["O", 0.7827, 0.8705, 0.8103], ["Ta", 0.1778, 0.1859, 0.639], ["Ta", 0.3104, 0.9794, 0.6419], ["O", 0.6283, 0.0831, 0.7915], ["O", 0.9944, 0.4728, 0.622], ["Ta", 0.6752, 0.9688, 0.9405], ["O", 0.2077, 0.0445, 0.666], ["O", 0.456, 0.1478, 0.8963], ["O", 0.4777, 0.3945, 0.7297], ["O", 0.8031, 0.1187, 0.9605], ["Ta", 0.15, 0.8692, 0.7832], ["Ta", 0.8505, 0.5124, 0.938], ["O", 0.3135, 0.7171, 0.7234], ["Ga", 0.9483, 0.6881, 0.7264], ["Ta", 0.3658, 0.2276, 0.7496], ["Ta", 0.6574, 0.6706, 0.6464], ["Ga", 0.6373, 0.4807, 0.7088], ["O", 0.8579, 0.4101, 0.9088], ["O", 0.0343, 0.8723, 0.8122], ["O", 0.1613, 0.5585, 0.6725], ["O", 0.7744, 0.6659, 0.7175], ["O", 0.6055, 0.4886, 0.6698], ["O", 0.7679, 0.879, 0.9213], ["Ta", 0.8637, 0.7865, 0.8343], ["Ta", 0.6925, 0.3947, 0.8292], ["O", 0.498, 0.6867, 0.666], ["O", 0.8158, 0.3748, 0.8506], ["O", 0.7911, 0.2125, 0.7391], ["O", 0.5099, 0.5015, 0.6218], ["O", 0.3139, 0.9957, 0.8079], ["Ga", 0.3309, 0.6881, 0.7606], ["O", 0.0065, 0.5609, 0.7157], ["N", 0.3171, 0.6606, 0.6214], ["O", 0.7353, 0.3986, 0.723], ["O", 0.3152, 0.6665, 0.9658], ["O", 0.5153, 0.957, 0.8498], ["O", 0.1538, 0.2595, 0.6712], ["O", 0.7805, 0.7884, 0.6727], ["O", 0.5032, 0.9567, 0.9603], ["Ga", 0.3321, 0.5268, 0.9474], ["O", 0.6538, 0.5258, 0.9204], ["O", 0.7939, 0.687, 0.6213], ["N", 0.3388, 0.8604, 0.6682], ["O", 0.9789, 0.5143, 0.963], ["O", 0.2745, 0.9391, 0.8667], ["Ga", 0.3209, 0.8166, 0.9462], ["O", 0.4707, 0.978, 0.6221], ["Ta", 0.2036, 0.7139, 0.6955], ["Ga", 0.7891, 0.5737, 0.7812], ["Ga", 0.2106, 0.3848, 0.8882], ["O", 0.5603, 0.4309, 0.8503], ["O", 0.0389, 0.3176, 0.8745], ["Ga", 0.493, 0.0298, 0.8172], ["O", 0.202, 0.349, 0.9635], ["O", 0.3632, 0.2148, 0.9603], ["O", 0.6479, 0.8152, 0.9666], ["O", 0.1853, 0.8461, 0.9626], ["O", 0.0391, 0.3327, 0.7189], ["O", 0.0823, 0.6142, 0.8724], ["O", 0.8333, 0.1701, 0.6222], ["Ga", 0.3916, 0.4728, 0.7887], ["Ga", 0.1366, 0.9943, 0.7022], ["N", 0.1434, 0.9636, 0.9106], ["Ta", 0.1114, 0.7849, 0.8856], ["Ta", 0.7875, 0.8669, 0.7105], ["N", 0.3546, 0.1887, 0.6259], ["N", 0.3676, 0.5466, 0.87], ["O", 0.6648, 0.9166, 0.7035], ["N", 0.3574, 0.2893, 0.7881]]}, "structure_after_r2scan": {"lattice_angstrom": [[9.567, 5.524, 0.0], [-9.567, 5.524, 0.0], [0.0, 0.0, 48.094]], "sites_fractional": [["Ga", 0.9953, 0.4943, 0.5835], ["Ga", 0.1628, 0.8305, 0.5815], ["Ga", 0.9982, 0.9982, 0.583], ["Ga", 0.166, 0.3329, 0.5814], ["Ga", 0.33, 0.6647, 0.5826], ["Ga", 0.3385, 0.1693, 0.5843], ["Ga", 0.4985, 0.4984, 0.5826], ["Ga", 0.6617, 0.8297, 0.5838], ["Ga", 0.5001, 0.0001, 0.5836], ["Ga", 0.6665, 0.3303, 0.5844], ["Ga", 0.8264, 0.6636, 0.5839], ["Ga", 0.8319, 0.1627, 0.5846], ["N", 0.1617, 0.6632, 0.5699], ["N", 0.3325, 0.9999, 0.5703], ["N", 0.1685, 0.1654, 0.5702], ["N", 0.3329, 0.4995, 0.5694], ["N", 0.4974, 0.8328, 0.5701], ["N", 0.5009, 0.3328, 0.5697], ["N", 0.6625, 0.666, 0.5694], ["N", 0.8302, 0.9949, 0.5708], ["N", 0.6652, 0.1631, 0.5699], ["N", 0.8327, 0.5005, 0.5705], ["N", 0.9955, 0.8306, 0.5704], ["N", 0.9985, 0.33, 0.5694], ["Ga", 0.1656, 0.6656, 0.5293], ["Ga", 0.3341, 0.0009, 0.5296], ["Ga", 0.1676, 0.1666, 0.5295], ["Ga", 0.3338, 0.5001, 0.5291], ["Ga", 0.5001, 0.8338, 0.5296], ["Ga", 0.5005, 0.3332, 0.5295], ["Ga", 0.6662, 0.6668, 0.5294], ["Ga", 0.8325, 0.9996, 0.5299], ["Ga", 0.6666, 0.1664, 0.5298], ["Ga", 0.8332, 0.5001, 0.5299], ["Ga", 0.9986, 0.8326, 0.5296], ["Ga", 0.9993, 0.3327, 0.5293], ["N", 0.0, 0.5, 0.5161], ["N", 0.1667, 0.8333, 0.5161], ["N", 0.0, 0.0, 0.5161], ["N", 0.1667, 0.3333, 0.5161], ["N", 0.3333, 0.6667, 0.5161], ["N", 0.3333, 0.1667, 0.5161], ["N", 0.5, 0.5, 0.5161], ["N", 0.6667, 0.8333, 0.5161], ["N", 0.5, 0.0, 0.5161], ["N", 0.6667, 0.3333, 0.5161], ["N", 0.8333, 0.6667, 0.5161], ["N", 0.8333, 0.1667, 0.5161], ["Ga", 0.0, 0.5, 0.4754], ["Ga", 0.1667, 0.8333, 0.4754], ["Ga", 0.0, 0.0, 0.4754], ["Ga", 0.1667, 0.3333, 0.4754], ["Ga", 0.3333, 0.6667, 0.4754], ["Ga", 0.3333, 0.1667, 0.4754], ["Ga", 0.5, 0.5, 0.4754], ["Ga", 0.6667, 0.8333, 0.4754], ["Ga", 0.5, 0.0, 0.4754], ["Ga", 0.6667, 0.3333, 0.4754], ["Ga", 0.8333, 0.6667, 0.4754], ["Ga", 0.8333, 0.1667, 0.4754], ["N", 0.1667, 0.6667, 0.4621], ["N", 0.3333, 1.0, 0.4621], ["N", 0.1667, 0.1667, 0.4621], ["N", 0.3333, 0.5, 0.4621], ["N", 0.5, 0.8333, 0.4621], ["N", 0.5, 0.3333, 0.4621], ["N", 0.6667, 0.6667, 0.4621], ["N", 0.8333, 1.0, 0.4621], ["N", 0.6667, 0.1667, 0.4621], ["N", 0.8333, 0.5, 0.4621], ["N", 0.0, 0.8333, 0.4621], ["N", 1.0, 0.3333, 0.4621], ["Ga", 0.1667, 0.6667, 0.4214], ["Ga", 0.3333, 1.0, 0.4214], ["Ga", 0.1667, 0.1667, 0.4214], ["Ga", 0.3333, 0.5, 0.4214], ["Ga", 0.5, 0.8333, 0.4214], ["Ga", 0.5, 0.3333, 0.4214], ["Ga", 0.6667, 0.6667, 0.4214], ["Ga", 0.8333, 1.0, 0.4214], ["Ga", 0.6667, 0.1667, 0.4214], ["Ga", 0.8333, 0.5, 0.4214], ["Ga", 0.0, 0.8333, 0.4214], ["Ga", 1.0, 0.3333, 0.4214], ["N", 0.0, 0.5, 0.4081], ["N", 0.1667, 0.8333, 0.4081], ["N", 0.0, 0.0, 0.4081], ["N", 0.1667, 0.3333, 0.4081], ["N", 0.3333, 0.6667, 0.4081], ["N", 0.3333, 0.1667, 0.4081], ["N", 0.5, 0.5, 0.4081], ["N", 0.6667, 0.8333, 0.4081], ["N", 0.5, 0.0, 0.4081], ["N", 0.6667, 0.3333, 0.4081], ["N", 0.8333, 0.6667, 0.4081], ["N", 0.8333, 0.1667, 0.4081], ["Ga", 0.0, 0.5, 0.3674], ["Ga", 0.1667, 0.8333, 0.3674], ["Ga", 0.0, 0.0, 0.3674], ["Ga", 0.1667, 0.3333, 0.3674], ["Ga", 0.3333, 0.6667, 0.3674], ["Ga", 0.3333, 0.1667, 0.3674], ["Ga", 0.5, 0.5, 0.3674], ["Ga", 0.6667, 0.8333, 0.3674], ["Ga", 0.5, 0.0, 0.3674], ["Ga", 0.6667, 0.3333, 0.3674], ["Ga", 0.8333, 0.6667, 0.3674], ["Ga", 0.8333, 0.1667, 0.3674], ["N", 0.1667, 0.6667, 0.3541], ["N", 0.3333, 1.0, 0.3541], ["N", 0.1667, 0.1667, 0.3541], ["N", 0.3333, 0.5, 0.3541], ["N", 0.5, 0.8333, 0.3541], ["N", 0.5, 0.3333, 0.3541], ["N", 0.6667, 0.6667, 0.3541], ["N", 0.8333, 1.0, 0.3541], ["N", 0.6667, 0.1667, 0.3541], ["N", 0.8333, 0.5, 0.3541], ["N", 0.0, 0.8333, 0.3541], ["N", 1.0, 0.3333, 0.3541], ["H", 0.3333, 1.0, 0.3329], ["H", 0.1667, 0.1667, 0.3329], ["H", 0.3333, 0.5, 0.3329], ["H", 0.5, 0.8333, 0.3329], ["H", 0.6667, 0.6667, 0.3329], ["H", 0.6667, 0.1667, 0.3329], ["H", 0.8333, 0.5, 0.3329], ["H", 0.0, 0.8333, 0.3329], ["H", 1.0, 0.3333, 0.3329], ["Ga", 0.9988, 0.5034, 0.9998], ["Ga", 0.1683, 0.8347, 0.0006], ["Ga", 0.007, 0.0037, 0.9993], ["Ga", 0.1696, 0.3354, 0.0011], ["Ga", 0.333, 0.669, 0.003], ["Ga", 0.3399, 0.1729, 0.9992], ["Ga", 0.5017, 0.5028, 0.0021], ["Ga", 0.666, 0.831, 0.0036], ["Ga", 0.5021, 0.998, 0.9989], ["Ga", 0.6721, 0.3394, 0.9987], ["Ga", 0.8358, 0.6716, 0.998], ["Ga", 0.8325, 0.1642, 0.9986], ["N", 0.165, 0.6677, 0.0143], ["N", 0.3382, 0.004, 0.012], ["N", 0.1716, 0.1693, 0.0135], ["N", 0.3346, 0.5024, 0.0144], ["N", 0.5005, 0.8355, 0.0149], ["N", 0.5032, 0.3361, 0.0137], ["N", 0.6693, 0.6665, 0.0144], ["N", 0.8378, 0.0011, 0.0128], ["N", 0.6676, 0.1668, 0.0119], ["N", 0.8351, 0.5058, 0.0138], ["N", 0.003, 0.8366, 0.013], ["N", 0.9986, 0.3328, 0.0118], ["Ga", 0.1654, 0.6665, 0.0544], ["Ga", 0.3344, 0.0009, 0.0534], ["Ga", 0.1676, 0.1666, 0.0539], ["Ga", 0.3336, 0.5001, 0.0547], ["Ga", 0.4998, 0.8342, 0.0549], ["Ga", 0.5006, 0.3332, 0.0539], ["Ga", 0.6678, 0.666, 0.0545], ["Ga", 0.8351, 0.0011, 0.0538], ["Ga", 0.6666, 0.1669, 0.0531], ["Ga", 0.8332, 0.5012, 0.0536], ["Ga", 0.9997, 0.8332, 0.0536], ["Ga", 0.9993, 0.3333, 0.0534], ["N", 0.0, 0.5, 0.0673], ["N", 0.1667, 0.8333, 0.0673], ["N", 0.0, 0.0, 0.0673], ["N", 0.1667, 0.3333, 0.0673], ["N", 0.3333, 0.6667, 0.0673], ["N", 0.3333, 0.1667, 0.0673], ["N", 0.5, 0.5, 0.0673], ["N", 0.6667, 0.8333, 0.0673], ["N", 0.5, 0.0, 0.0673], ["N", 0.6667, 0.3333, 0.0673], ["N", 0.8333, 0.6667, 0.0673], ["N", 0.8333, 0.1667, 0.0673], ["Ga", 0.0, 0.5, 0.108], ["Ga", 0.1667, 0.8333, 0.108], ["Ga", 0.0, 0.0, 0.108], ["Ga", 0.1667, 0.3333, 0.108], ["Ga", 0.3333, 0.6667, 0.108], ["Ga", 0.3333, 0.1667, 0.108], ["Ga", 0.5, 0.5, 0.108], ["Ga", 0.6667, 0.8333, 0.108], ["Ga", 0.5, 0.0, 0.108], ["Ga", 0.6667, 0.3333, 0.108], ["Ga", 0.8333, 0.6667, 0.108], ["Ga", 0.8333, 0.1667, 0.108], ["N", 0.1667, 0.6667, 0.1213], ["N", 0.3333, 1.0, 0.1213], ["N", 0.1667, 0.1667, 0.1213], ["N", 0.3333, 0.5, 0.1213], ["N", 0.5, 0.8333, 0.1213], ["N", 0.5, 0.3333, 0.1213], ["N", 0.6667, 0.6667, 0.1213], ["N", 0.8333, 1.0, 0.1213], ["N", 0.6667, 0.1667, 0.1213], ["N", 0.8333, 0.5, 0.1213], ["N", 0.0, 0.8333, 0.1213], ["N", 1.0, 0.3333, 0.1213], ["Ga", 0.1667, 0.6667, 0.162], ["Ga", 0.3333, 1.0, 0.162], ["Ga", 0.1667, 0.1667, 0.162], ["Ga", 0.3333, 0.5, 0.162], ["Ga", 0.5, 0.8333, 0.162], ["Ga", 0.5, 0.3333, 0.162], ["Ga", 0.6667, 0.6667, 0.162], ["Ga", 0.8333, 1.0, 0.162], ["Ga", 0.6667, 0.1667, 0.162], ["Ga", 0.8333, 0.5, 0.162], ["Ga", 0.0, 0.8333, 0.162], ["Ga", 1.0, 0.3333, 0.162], ["N", 0.0, 0.5, 0.1753], ["N", 0.1667, 0.8333, 0.1753], ["N", 0.0, 0.0, 0.1753], ["N", 0.1667, 0.3333, 0.1753], ["N", 0.3333, 0.6667, 0.1753], ["N", 0.3333, 0.1667, 0.1753], ["N", 0.5, 0.5, 0.1753], ["N", 0.6667, 0.8333, 0.1753], ["N", 0.5, 0.0, 0.1753], ["N", 0.6667, 0.3333, 0.1753], ["N", 0.8333, 0.6667, 0.1753], ["N", 0.8333, 0.1667, 0.1753], ["Ga", 0.0, 0.5, 0.216], ["Ga", 0.1667, 0.8333, 0.216], ["Ga", 0.0, 0.0, 0.216], ["Ga", 0.1667, 0.3333, 0.216], ["Ga", 0.3333, 0.6667, 0.216], ["Ga", 0.3333, 0.1667, 0.216], ["Ga", 0.5, 0.5, 0.216], ["Ga", 0.6667, 0.8333, 0.216], ["Ga", 0.5, 0.0, 0.216], ["Ga", 0.6667, 0.3333, 0.216], ["Ga", 0.8333, 0.6667, 0.216], ["Ga", 0.8333, 0.1667, 0.216], ["N", 0.1667, 0.6667, 0.2293], ["N", 0.3333, 1.0, 0.2293], ["N", 0.1667, 0.1667, 0.2293], ["N", 0.3333, 0.5, 0.2293], ["N", 0.5, 0.8333, 0.2293], ["N", 0.5, 0.3333, 0.2293], ["N", 0.6667, 0.6667, 0.2293], ["N", 0.8333, 1.0, 0.2293], ["N", 0.6667, 0.1667, 0.2293], ["N", 0.8333, 0.5, 0.2293], ["N", 0.0, 0.8333, 0.2293], ["N", 1.0, 0.3333, 0.2293], ["H", 0.3333, 1.0, 0.2505], ["H", 0.1667, 0.1667, 0.2505], ["H", 0.3333, 0.5, 0.2505], ["H", 0.5, 0.8333, 0.2505], ["H", 0.6667, 0.6667, 0.2505], ["H", 0.6667, 0.1667, 0.2505], ["H", 0.8333, 0.5, 0.2505], ["H", 0.0, 0.8333, 0.2505], ["H", 1.0, 0.3333, 0.2505], ["O", 0.2483, 0.4762, 0.767], ["O", 0.5055, 0.1844, 0.8282], ["O", 0.9594, 0.0036, 0.7049], ["Ta", 0.6298, 0.7452, 0.779], ["Ga", 0.3221, 0.1531, 0.8179], ["Ta", 0.2575, 0.1055, 0.8872], ["O", 0.4802, 0.7707, 0.7713], ["O", 0.2102, 0.1562, 0.7179], ["Ta", 0.6435, 0.1965, 0.7634], ["N", 0.6696, 0.3245, 0.6229], ["N", 0.7077, 0.3619, 0.7878], ["O", 0.2303, 0.1439, 0.8503], ["Ga", 0.8136, 0.3031, 0.6365], ["Ga", 0.9437, 0.4069, 0.876], ["N", 0.2457, 0.2502, 0.908], ["O", 0.633, 0.5851, 0.7669], ["O", 0.8228, 0.2975, 0.6748], ["Ta", 0.4516, 0.7826, 0.6448], ["O", 0.208, 0.4951, 0.9168], ["N", 0.6785, 0.3661, 0.9605], ["O", 0.9841, 0.6825, 0.9184], ["O", 0.6081, 0.0086, 0.9069], ["O", 0.1656, 0.8466, 0.6203], ["N", 0.7739, 0.5848, 0.82], ["Ga", 0.3454, 0.645, 0.8958], ["O", 0.0236, 0.0289, 0.6212], ["O", 0.741, 0.8496, 0.7477], ["Ga", 0.0274, 0.8494, 0.9418], ["Ga", 0.188, 0.1859, 0.9442], ["Ga", 0.5303, 0.3466, 0.6375], ["O", 0.6192, 0.7997, 0.6225], ["O", 0.1992, 0.7287, 0.7778], ["N", 0.4658, 0.1349, 0.7484], ["Ta", 0.6685, 0.687, 0.9367], ["N", 0.8364, 0.7034, 0.9586], ["O", 0.956, 0.7822, 0.8647], ["Ga", 0.5238, 0.3638, 0.9462], ["Ta", 0.8669, 0.3416, 0.7112], ["Ga", 0.0775, 0.2028, 0.707], ["N", 0.3209, 0.7985, 0.9061], ["O", 0.6833, 0.7256, 0.8585], ["O", 0.05, 0.0202, 0.9611], ["Ta", 0.4456, 0.9688, 0.8838], ["Ta", 0.5152, 0.5656, 0.8483], ["Ga", 0.1577, 0.4884, 0.6367], ["N", 0.0906, 0.8007, 0.7055], ["O", 0.9391, 0.6877, 0.7635], ["O", 0.178, 0.9903, 0.7573], ["O", 0.4967, 0.5125, 0.9626], ["O", 0.484, 0.6568, 0.923], ["N", 0.4847, 0.5889, 0.8108], ["O", 0.1791, 0.3367, 0.6208], ["O", 0.7601, 0.844, 0.8075], ["Ta", 0.1695, 0.1701, 0.6398], ["Ta", 0.3046, 0.9646, 0.6429], ["O", 0.6078, 0.059, 0.79], ["O", 0.9909, 0.4618, 0.6218], ["Ta", 0.6679, 0.9652, 0.9402], ["O", 0.2008, 0.0332, 0.6662], ["O", 0.4428, 0.1331, 0.8949], ["O", 0.458, 0.375, 0.7292], ["O", 0.7982, 0.114, 0.9602], ["Ta", 0.1281, 0.8475, 0.7819], ["Ta", 0.8422, 0.5025, 0.9373], ["O", 0.2927, 0.692, 0.7238], ["Ga", 0.9297, 0.6699, 0.7246], ["Ta", 0.3473, 0.2074, 0.749], ["Ta", 0.6522, 0.6552, 0.646], ["Ga", 0.621, 0.4661, 0.7095], ["O", 0.8466, 0.3979, 0.9084], ["O", 0.0136, 0.8552, 0.8105], ["O", 0.1536, 0.5411, 0.6722], ["O", 0.7572, 0.6535, 0.7157], ["O", 0.5969, 0.4735, 0.6696], ["O", 0.7538, 0.8679, 0.9206], ["Ta", 0.8428, 0.7662, 0.8326], ["Ta", 0.6735, 0.3736, 0.8288], ["O", 0.4903, 0.6656, 0.6654], ["O", 0.7996, 0.3565, 0.85], ["O", 0.7659, 0.1883, 0.7374], ["O", 0.5055, 0.4895, 0.621], ["O", 0.2945, 0.9729, 0.8065], ["Ga", 0.2979, 0.6558, 0.7612], ["O", 0.9902, 0.5438, 0.7138], ["N", 0.3127, 0.6513, 0.6217], ["O", 0.7242, 0.39, 0.7243], ["O", 0.3099, 0.6582, 0.965], ["O", 0.4976, 0.9365, 0.8491], ["O", 0.1315, 0.2405, 0.671], ["O", 0.779, 0.7776, 0.671], ["O", 0.4956, 0.9504, 0.9599], ["Ga", 0.3233, 0.5167, 0.9462], ["O", 0.6505, 0.5176, 0.9202], ["O", 0.7893, 0.6728, 0.6208], ["N", 0.3283, 0.8413, 0.6684], ["O", 0.972, 0.5071, 0.9624], ["O", 0.2599, 0.922, 0.8661], ["Ga", 0.3126, 0.8069, 0.9454], ["O", 0.4652, 0.9677, 0.6228], ["Ta", 0.1868, 0.6921, 0.6954], ["Ga", 0.7706, 0.5516, 0.7797], ["Ga", 0.1938, 0.368, 0.8877], ["O", 0.5415, 0.4089, 0.8501], ["O", 0.0208, 0.299, 0.8743], ["Ga", 0.4736, 0.0065, 0.816], ["O", 0.1975, 0.3414, 0.9632], ["O", 0.3575, 0.2071, 0.9601], ["O", 0.6347, 0.807, 0.9657], ["O", 0.1775, 0.8369, 0.9619], ["O", 0.0208, 0.3156, 0.7187], ["O", 0.0681, 0.5987, 0.8719], ["O", 0.829, 0.1611, 0.6217], ["Ga", 0.3531, 0.441, 0.7897], ["Ga", 0.1216, 0.9766, 0.7024], ["N", 0.1302, 0.948, 0.9094], ["Ta", 0.0942, 0.7703, 0.8842], ["Ta", 0.7684, 0.8531, 0.7081], ["N", 0.3492, 0.1778, 0.6258], ["N", 0.3493, 0.5272, 0.8688], ["O", 0.6552, 0.9086, 0.6961], ["N", 0.3305, 0.2625, 0.7875]]}, "definitions": "The barrier for holes is the channel's valence edge less the insulator's, and that for electrons is the insulator's conduction edge less the channel's. By our own rule, the glass's valence edge passes over one filled level for every 20 anions, which in oxides usually puts it 0.2 to 0.7 eV under the highest, and with nitrogen can put it further. Its conduction edge passes over up to as many empty levels that are spread over fewer than ten atoms.", "run_times": ["r²SCAN and HSE06 on the channel's crystal (4 atoms): 11 s on 16 vCPUs (Intel Xeon).", "melt, quench and vibrations of the glass with PET-MAD, 6 runs (107 atoms): 861 to 2,246 s each on 4 vCPUs (AMD EPYC, Intel Xeon).", "r²SCAN relaxation of the glass in the DFT code, 6 runs (107 atoms): 145 to 1,886 s each on 16 vCPUs (AMD EPYC).", "levels of the glass in the DFT code, once with HSE06 and twice with dielectric-dependent PBE0, 6 runs (107 atoms): 310 to 446 s each on 16 vCPUs (AMD EPYC, Intel Xeon).", "melt and quench of the insulator on the channel with PET-MAD, 10 runs (289 atoms): 1,033 to 3,364 s each on 16 vCPUs (AMD EPYC).", "r²SCAN relaxation of the stack in the DFT code, 10 runs (379 atoms): 379 to 850 s each on 16 vCPUs (AMD EPYC, Intel Xeon)."]}